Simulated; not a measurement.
{"formula": "Si", "space_group": "P6_3/mmc", "property": "point defect", "of": {"defect": "interstitial Li"}, "method": {"name": "r²SCAN supercell at one k-point, searched from several starting structures in PBEsol, corrected for its size, and set against HSE06's band edges", "program": "VASP 6.6.1, with our DFT code for the band edges and the permittivity, and pydefect 0.10.1 for the correction", "known_error": "This sort of defect wasn't checked systematically, but donors' levels deeper than 0.1 eV were 0.4 eV from measured ones on average, and anion vacancies' 0.6 eV; formation energies were 0.5 eV off for Schottky and Frenkel pairs, nearly all in halides, and a like calculation of neutral oxygen vacancies was 0.8 eV off."}, "notes": ["Charges from +1 to −1 were calculated, in a supercell of 48 atoms whose images lie 9.9 Å apart. There, at one mean-value k-point, away from Γ, VASP relaxed seven defect structures with PBEsol, and then, with r²SCAN, the best at each charge that the defect held. A relaxation stops, often at its first step in the second functional, once it is predicted to gain under 4 meV more in the first or 8 meV in the second, and that gain is counted. One that runs out of steps may have up to 50 meV left. The size correction (after Kumagai and Oba) uses a static permittivity of 11.4 to 12.3 by axis.", "Only the nearest neighbours are listed, so longer bonds may be left out."], "caution": "The crystal's structure or ground state is in some doubt; see the notes after the results.", "structure": {"cell": {"a": 3.833, "c": 6.341}, "sites": [["Si", "4f", "1/3", "2/3", 0.0631]], "relaxed_in": "r²SCAN", "starting_structure": "a calculated one from the Materials Project"}, "values": {"host_band_gap_eV": 0.97, "stable_charges": [1, 0], "transition_levels": [{"charges": "+1/0", "above_valence_band_eV": 0.94, "below_conduction_band_eV": 0.03, "kind": "shallow donor"}], "formation_energy_with_fermi_level_at_valence_band_top_eV": {"+1": -0.05, "0": 0.9}, "formation_energy_with_fermi_level_in_mid_gap_eV": 0.44, "growth_for_these_energies": {"favours_the_defect": "most", "chemical_potentials_from_elements_at_0_K_eV": {"Li": -0.41}, "in_equilibrium_with": ["the phases into which the crystal would decompose, in its place", "solid LiSi from the Materials Project"]}}, "measured": ["Measured on Si (Fd-3m): defect level below the conduction band 0.034 eV (for Li, donor, interstitial).", "Measured on Si (Fd-3m): defect level below the conduction band 0.03 eV (single crystal, for Li, donor, interstitial)."], "ground_state": {"method": "r²SCAN", "program": "our DFT code", "energy_above_hull_meV_per_atom": 13, "magnetic_order": "none"}, "notes_on_the_results": {"notes": ["Aligned by the mean electrostatic potential, HSE06's valence-band top lies 0.26 eV below r²SCAN's, and its conduction-band bottom 0.09 eV above r²SCAN's, whose gap is 0.62 eV with the supercell's settings. Unless it is said below, a deep level stays put while those edges move, so its depth changes by that edge's shift.", "The level (+1/0) is shallow: no deeper state of its electron was found by a search that began in PBEsol, and a hydrogen-like model with a calculated band mass of 0.28 free-electron masses binds it by roughly 0.028 eV.", "At a charge of +1, it has 12 Si at 2.56 to 2.98 Å.", "These energies put the crystal 13 meV per atom above its competing phases of other formulas, which is within the functional's error, so it is taken as level with them, which narrows the chemical potentials' range or fixes them. From its element at 0 K, whatever else that would form, it costs 0.41 eV less.", "With the Fermi level less than 0.05 eV above the valence-band top its energy is below zero, so it would form until it had pushed the Fermi level back.", "The remaining notes are on the crystal's structure and ground state.", "Another structure of this formula, a measured one (COD 4104917) in space group Fd-3m, lies 13 meV per atom below the crystal.", "At its size, the gap in r²SCAN is typically 20 to 40% too narrow, by our tests, and can be under half the real one."]}, "run_times": {"this_property": ["Our DFT code, r²SCAN single point (4 atoms, 144 k-points): 10 s on 4 vCPUs (Intel Xeon).", "Our DFT code, HSE06 single point with band energies (4 atoms, 245 k-points, bands at 2 k-points): 12 s on 16 vCPUs (AMD EPYC).", "Our DFT code, r²SCAN single point with band energies (4 atoms, 320 k-points, bands at 4 k-points): 13 s on 4 vCPUs (Intel Xeon).", "Our DFT code, r²SCAN DFPT Γ-point phonons, permittivity and Born charges with their ground state (4 atoms, 320 k-points, 1,568-point k-mesh for the density and further k-points of its own for the field's response): 2.9 min on 4 vCPUs (Intel Xeon).", "pydefect, finite-size charge corrections, 7 runs: 1 to 2 s each on 4 vCPUs, summing to 12 s.", "Its runs, timed or not, include those on the perfect crystal, and any on an element, but not those behind its hull of competing phases."]}}